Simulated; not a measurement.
{"formula": "Ti3Al", "space_group": "Pm-3m", "property": "surface energy and work function", "of": {"face": "(1 1 0)", "termination": "half a plane of TiAl, with 2 Ti at 1.43 Å beneath it as cut"}, "method": {"name": "r²SCAN on a slab", "program": "dft", "known_error": "In our r²SCAN tests on four faces of Fe and Ni, work functions were 0.25 to 1.0 eV too low, and Fe's mean surface energy matched measurement; other magnets' are untested."}, "notes": ["The slab was started in the crystal's magnetic order, and no other was tried at the face.", "The surface stress is rough: in our test on one face of a metal, it went from 0.8 to 1.9 N/m with the mesh and the thickness.", "The moments are sizes, for each element's outermost atoms, however deep those lie. Each is within a sphere whose radius is about 0.4 of its atom's shortest bond, so a change in that bond at the face changes the value by that alone.", "The cut leaves half of one plane on each side, and a face that ends in a whole plane can have very different values.", "The cut breaks 25.9 Ti–Al (2.86 to 2.87 Å) and 25.9 Ti–Ti (2.86 to 2.87 Å) bonds per nm², for the two new faces together.", "The slab is bare and stoichiometric. A learned potential (PET-OMat) chose its cut and starting positions, from which r²SCAN relaxed it. A reconstruction may have been missed, and no other thickness was tried."], "caution": "Some of these results are doubtful; see the notes after them.", "values": {"surface_energy_J_per_m2": 2.26, "work_function_eV": 4.08, "tensile_surface_stress_averaged_over_directions_N_per_m": 1.7, "outer_atoms_move_out_from_slab_middle_A": {"Ti": -0.14, "Al": -0.03}, "moment_within_spheres_of_topmost_atoms_μB": {"Ti": 0.0}, "their_moment_within_spheres_in_the_crystal_μB": {"Ti": 0.0}}, "structure": {"cell": {"a": 4.048}, "sites": [["Ti", "3c", 0, 0.5, 0.5], ["Al", "1a", 0, 0, 0]], "relaxed_in": "r²SCAN", "starting_structure": "a calculated one from the Alexandria database", "slab": {"atoms": 32, "thickness_A": 11.5, "surface_cell": {"a": 5.74, "b": 8.06, "gamma": 90.0}}}, "ground_state": {"method": "r²SCAN", "program": "dft", "energy_above_hull_meV_per_atom": 28, "magnetic_order": "antiferromagnetic"}, "notes_on_the_results": {"notes": ["Those differ slightly, which adds to the error of any difference between the runs, and can by itself fail a check.", "Another cut of this face gives 2.2 J/m², as the mean of its two sides.", "The remaining notes are on the crystal's structure and ground state.", "The crystal lies 28 meV per atom above another structure of this formula, one from the Materials Project in space group P6_3/mmc.", "DFT often gives a metal weak moments that the real one lacks, so this one's may not be real.", "In its magnetic order, a distortion strains the crystal by up to 0.4%, which is averaged out in the structure that is given."]}, "run_times": {"this_property": ["The learned potential PET-OMat, first guess at the structure, which DFT may not use (8 atoms): 7 s on 4 vCPUs (AMD EPYC).", "The learned potential PET-OMat, screening and relaxations of candidate slabs, 3 runs (at most 96 atoms): from 23 s (1 face) to 78 s (8 faces) on 16 vCPUs (AMD EPYC), summing to 2.2 min.", "r²SCAN relaxation in a fixed cell, 2 runs (spin-polarised, cell with vacuum): 8.4 min (32 atoms, 35 k-points, 4 steps) and 14 min (40 atoms, 28 k-points, 5 steps) on 16 vCPUs (AMD EPYC).", "r²SCAN single point, 6 runs (spin-polarised): from 20 s (8 atoms, 1,764 k-points) to 13 min (40 atoms, 60 k-points, cell with vacuum) on 16 vCPUs, summing to 19 min.", "r²SCAN relaxation in a fixed cell, 2 runs (spin-polarised, cell with vacuum): 3.2 min (32 atoms, 35 k-points, 4 steps) and 9.8 min (16 atoms, 81 k-points, 10 steps) on 16 vCPUs.", "r²SCAN single point (32 atoms, 70 k-points, spin-polarised, cell with vacuum): 5.8 min on 16 vCPUs (AMD EPYC).", "Together these used 17 vCPU-hours.", "These runs were for 4 cuts of its faces together."]}}